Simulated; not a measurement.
{"formula": "Zr2Ni", "space_group": "Pnma", "property": "optical response and colour of a metal", "method": {"name": "r²SCAN", "program": "dft", "known_error": "In our tests on 21 metals, its reflectance near 633 nm missed the measured one by 4 percentage points in the median, but by 19 to 28 in copper, TiN and AuAl₂, and in an earlier test by 38 in VN."}, "notes": ["The spectrum is that of independent particles, without local fields or spin–orbit coupling. The free electrons' damping isn't calculated, but taken as 0.1 eV. The transitions between bands are smeared by 0.1 eV, and their lifetimes, which would smooth peaks and dips, are left out.", "A reflectance is a flat surface's at normal incidence, and the colour is that of its mirror reflection in daylight. They and ε are means over polarisations. The film is free-standing and has that mean ε, and the sunlight is AM1.5G. The sphere is far smaller than the wavelength, and a value for a range is a mean over photon energy. The dip is the lowest clear local minimum from 390 to 750 nm, and its place is only rough.", "The lowest plasmon is taken as the first energy at which ε₁ rises through zero with an ε₂ under 2, or under 5 if that zero is sharp. The strongest peak of energy loss can lie far higher. Over 8 eV ε₁ often grazes zero, so the plasmon can be many eV wide, and another zero could have counted. Its energy hasn't been tested against measurement."], "structure": {"cell": {"a": 6.979, "b": 4.423, "c": 7.394}, "sites": [["Zr", "4c", 0.0295, 0.25, 0.1625], ["Zr", "4c", 0.1466, 0.25, 0.5912], ["Ni", "4c", 0.2782, 0.25, 0.9117]], "relaxed_in": "r²SCAN", "starting_structure": "a calculated one from the Alexandria database"}, "values": {"unscreened_plasma_energy_of_free_electrons_eV": 2.46, "least_unscreened_plasma_energy_over_polarisations_eV": 2.28, "polarisation_of_plasmon_and_onset": "along b", "lowest_plasmon_eV": 15.11, "interband_onset_eV": null, "reflectance_percent": {"450 nm": 52, "550 nm": 48, "633 nm": 53, "650 nm": 53}, "permittivity_at_633_nm": {"ε1": 2.7, "ε2": 21}, "dip_in_reflectance": {"wavelength_nm": 520, "reflectance_percent": 48}, "interband_ε2": {"0.5 eV": 63, "0.75 eV": 43, "1 eV": 36, "1.25 eV": 33, "1.5 eV": 25, "2 eV": 20, "3 eV": 20, "5 eV": 9.9}, "colour_CIELAB": {"L*": 76, "a*": 3, "b*": -2, "C*": 4}, "sunlight_absorbed_by_an_opaque_piece_percent": 44, "daylight_through_a_10_nm_film_percent": 23, "width_of_hyperbolic_range_eV": 0.0, "absorption_of_a_small_sphere_in_water_um2_per_um3": {"400 to 700 nm": 11, "700 to 1350 nm": 4.6}, "mean_interband_ε2_from_800_to_2500_nm": 38}, "ground_state": {"method": "r²SCAN", "program": "dft", "energy_above_hull_meV_per_atom": 34, "magnetic_order": "none"}, "notes_on_the_results": {"notes": ["The free electrons' plasma energy is 2.46 eV (2.4 along a, 2.7 along b and 2.3 along c). The plasmon is given for light polarised along b, where the crystal conducts best. That polarisation's ε₁ first rises through zero at 0.66 eV, but with an ε₂ of 37 that is too damped to count as a plasmon. The lowest zero that is sharp, or has little loss, is the plasmon at 15.11 eV.", "For light polarised along b, the ε₂ of the transitions between bands is already over 1 at 0.3 eV, the lowest energy that is looked at, so no onset is given. A clear window, in which it stays under 1 just above the plasmon, is looked for only where the plasmon lies under 5 eV.", "At 633 nm, depending on the polarisation, it reflects 52% along a, 50% along b and 56% along c, a contrast of 5 points by the unrounded values.", "The absorption of a small sphere of it in water has no strong, clear peak between 0.5 and 5 eV, but rises to 54 μm² per μm³ by 5 eV. The sphere's plasmon needs ε₁ near −3.5 and a small ε₂.", "From 0.95 eV to 1.62 eV, ε₁ is negative for one polarisation and positive for another, and that is the widest of several such stretches. But to count as hyperbolic it has to be larger in size than ε₂ in both, and no such range is 0.05 eV wide. Within that stretch it comes nearest at 1.24 eV, where ε is −8.1 + 33i along a, 8.2 + 27i along b and 11 + 42i along c.", "The remaining notes are on the crystal's structure and ground state.", "The crystal lies 34 meV per atom above another structure of this formula, a measured one (COD 1539772) in space group I4/mcm."]}, "run_times": {"this_property": ["r²SCAN single point with independent-particle optics (12 atoms, 280 k-points, 140-point k-mesh for the optics, 212 bands, k·p interpolation between the k-points): 4.0 min on 4 vCPUs (Intel Xeon)."]}}